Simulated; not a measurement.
{"formula": "NdP", "space_group": "Fm-3m", "property": "surface energy and work function", "of": {"face": "(1 1 0)", "termination": "half a plane of NdP, with NdP at 2.09 Å beneath it as cut"}, "method": {"name": "r²SCAN on a slab", "program": "our DFT code", "known_error": "In our r²SCAN tests, work functions were 0.2 eV too low on average and up to 0.7 (37 faces of 16 crystals), and five elements' mean surface energies within 21% of measurement; compounds' are untested."}, "notes": ["The surface stress is rough: in our test on one face of a metal, it went from 0.8 to 1.9 N/m with the mesh and the thickness.", "The cut leaves half of one plane on each side, and a face that ends in a whole plane can have very different values.", "The cut breaks 16.2 Nd–P (2.95 Å) bonds per nm², for the two new faces together.", "The slab is bare and stoichiometric. A learned potential (PET-OMat) chose its cut and starting positions, from which r²SCAN relaxed it. A reconstruction may have been missed, and no other thickness was tried.", "The remaining notes are on the crystal's structure and ground state.", "Nd is calculated as trivalent, with its 4f electrons held in the core, so their moment and levels are left out. Its PAW file is pslibrary's, regenerated with an added f projector that was set by agreement with VASP."], "values": {"surface_energy_J_per_m2": 1.13, "work_function_eV": 3.85, "tensile_surface_stress_averaged_over_directions_N_per_m": 0.4, "outer_atoms_move_out_from_slab_middle_A": {"Nd": -0.23, "P": -0.11}}, "structure": {"cell": {"a": 5.907}, "sites": [["Nd", "4a", 0, 0, 0], ["P", "4b", 0.5, 0.5, 0.5]], "relaxed_in": "r²SCAN", "starting_structure": "a measured one from the Crystallography Open Database", "slab": {"atoms": 28, "thickness_A": 14.6, "surface_cell": {"a": 5.91, "b": 8.35, "gamma": 90.0}}}, "ground_state": {"method": "r²SCAN", "program": "our DFT code", "energy_above_hull_meV_per_atom": 0, "magnetic_order_without_4f_moments": "none"}, "notes_on_the_results": {"notes": ["The slab has a gap of 0.11 eV, at whose middle the Fermi level is taken.", "Another cut of this face gives 1.45 J/m²."]}, "run_times": {"this_property": ["The learned potential PET-OMat, first guess at the structure, which DFT may not use (2 atoms): 9 s on 4 vCPUs (Intel Xeon).", "The learned potential PET-OMat, screening and relaxations of candidate slabs, 3 runs (at most 112 atoms): from 18 s (1 face) to 30 s (7 faces) on 16 vCPUs, summing to 71 s.", "Our DFT code, r²SCAN relaxation in a fixed cell, 5 runs (cell with vacuum): from 9 s (10 atoms, 81 k-points, 4 steps) to 42 s (28 atoms, 35 k-points, 4 steps) on 16 vCPUs (Intel Xeon), summing to 2.2 min.", "Our DFT code, r²SCAN single point, 5 runs: from 19 s (10 atoms, 169 k-points, cell with vacuum) to 59 s (4 atoms, 2,080 k-points) on 4 vCPUs (Intel Xeon), summing to 3.4 min.", "Our DFT code, r²SCAN single point, 4 runs (cell with vacuum): from 14 s (14 atoms, 130 k-points) to 57 s (28 atoms, 70 k-points) on 16 vCPUs (Intel Xeon), summing to 2.7 min.", "Our DFT code, r²SCAN single point with band energies (28 atoms, 70 k-points, bands at 22 k-points, cell with vacuum): 79 s on 16 vCPUs (Intel Xeon).", "Together these used 2.2 vCPU-hours.", "These runs were for 5 cuts of its faces together."]}}